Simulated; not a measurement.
{"formula": "SnS2", "space_group": "P-3m1", "property": "the optical frequencies, with the atoms that move in each", "method": {"name": "lattice dynamics at Γ, starting from the crystal as relaxed in MS2", "program": "VASP 6.6.1", "run_in": "MS2", "as_run": ["VASP calculated the vibrations at Γ from displacements in MS2, for the relaxed crystal."], "in_general": "The harmonic frequencies at the zone centre of the primitive cell are calculated in the ground state's own method and magnetic order, for a metal or an insulator. They leave out the longitudinal shift, anharmonicity and the rest of the zone, so they can't show that a crystal is stable. Against 15 or more crystals' measurements, r²SCAN's and HSE06's highest frequency was typically 2 or 3% off, more if soft. Our DFT code gives the force constants, or VASP the forces on displaced atoms, from which our own scripts take them. The scripts impose the crystal's symmetry and the acoustic sum rule, and find the modes."}, "notes": ["VASP calculated the vibrations at Γ from displacements in MS2, for the relaxed crystal."], "values": {"lowest_optical_vibration_at_Γ_in_cm⁻¹": 196, "highest_vibration_at_Γ_without_the_longitudinal_shift_in_cm⁻¹": 348}, "structure": {"cell": {"a": 3.68, "c": 6.493}, "sites": [["Sn", "1a", 0, 0, 0], ["S", "2d", "1/3", "2/3", 0.2262]], "relaxed_in": "MS2", "starting_structure": "a measured one from the Crystallography Open Database"}, "notes_on_the_results": {"notes": ["Optical vibrations at Γ in cm⁻¹, each with the element that has the largest share of its kinetic energy: 196 (×2, 100% S), 206 (×2, 65% S), 305 (100% S), 348 (65% S). In a polar crystal these are the transverse frequencies.", "Each element's frequency in cm⁻¹, if one of its atoms moved in every primitive cell, all in step, with the other atoms held, as a root mean square over sites and directions: Sn 155 and S 225. That leaves out the forces between an atom and its own copies, the nearest 3.7 Å away, so an atom that moved alone could be far faster. The root mean square of all the frequencies at Γ, with the three acoustic ones as zero, is 204 cm⁻¹."]}, "run_times": {"this_calculation": ["VASP, MS2 forces in one displaced cell for Γ phonons, 4 runs (3 atoms, 243 k-points): 36 to 55 s each on 16 vCPUs, summing to 2.8 min."]}}